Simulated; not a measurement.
{"formula": "Pa2N2Po", "space_group": "I4/mmm", "property": "relaxed structure and formation energy", "method": {"name": "r²SCAN", "program": "dft", "known_error": "On compounds of Pa to Cm in our tests, with or without rVV10, it missed over 50 measured formation enthalpies by 0.07 to 0.08 eV per atom and 147 volumes by 2.2% on average."}, "notes": ["A learned potential took the relaxation's first steps, and DFT finished it. No distortion of lower symmetry was looked for, except any that an order of spins or orbitals brings, so the crystal may be unstable against one.", "The values with spin–orbit coupling rest on a further run, with no atom moved and the spins started along c. All the others leave it out. With Pa to Cm we haven't tested the coupling's effect on the formation energy against measurement, and it can differ much between functionals and between programs.", "The hull is built from a list of measured and predicted phases of these elements, in the same method. Most of those were relaxed by a learned potential and then loosely by DFT, which in a few left the potential's cell as it was.", "In our tests the cohesive energies of Th to Cm missed by up to 1 eV per atom.", "Without spin–orbit coupling, which lowers free atoms of Tl, Pb, Bi and Po, the cohesive energy is too high.", "The density takes Po's mass number as 209.", "The states at the Fermi level are averaged over about 0.1 eV.", "Our list of phases has no other structure of this formula, so none was compared.", "Nearly all the compounds of Po from which the hull is built are copies of like elements' compounds, so a missing competing phase is likelier than usual.", "Few compounds of Pa have been made, so a missing competing phase is likelier than usual.", "A partly filled 5f shell has several states in r²SCAN, and a calculation can end in one that is up to 0.1 eV per atom above the lowest, with another gap and another ranking of the magnetic orders. In our tests, r²SCAN's volumes for metals with moments on uranium, plutonium or americium ran from 6% too small to 15% too large.", "DFT can miss strong correlation in the 5f bands of protactinium, so the real states at the Fermi level may be quite different.", "r²SCAN can give a metal moments that are too large, or that the real one lacks, and can choose the wrong order."], "caution": "Some of these results are doubtful; see the notes after them.", "values": {"formation_energy_eV_per_atom": -1.701, "energy_above_hull_meV_per_atom": 0, "cohesive_energy_eV_per_atom": 6.6, "band_gap_eV": 0.0, "states_at_fermi_level_per_eV_per_atom": 0.83, "unenhanced_sommerfeld_coefficient_mJ_per_K2_per_mol_of_atoms": 1.97, "density_g_per_cm3": 11.37, "volume_Å3_per_atom": 20.42, "magnetic_order": "ferromagnetic", "kind_of_order_is_decided_in_this_method": false, "net_moment_μB_per_formula_unit": 2.0, "formation_energy_with_spin_orbit_eV_per_atom": -1.681, "band_gap_with_spin_orbit_eV": 0.0, "states_at_fermi_level_with_spin_orbit_per_eV_per_atom": 1.1, "dimensions_of_bonding": 3, "is_polar": false, "nearest_neighbours_Å": {"Pa–N": 2.3, "Pa–Po": 3.49}, "neighbours": {"Pa": "4 N at 2.30 Å, 4 Po at 3.49 Å and 4 Pa at 3.65 Å", "N": "4 Pa at 2.30 Å", "Po": "8 Pa at 3.49 Å"}, "shortest_distances_of_other_pairs_Å": {"Po–Po": 3.98}, "lowest_mixture_of_other_formulas": [{"formula": "PaNPo", "space_group": "P4/nmm", "share_of_atoms": 0.6, "formation_energy_eV_per_atom": -1.637, "structure_is_by_analogy": true}, {"formula": "PaN", "space_group": "Fm-3m", "share_of_atoms": 0.4, "formation_energy_eV_per_atom": -1.785, "structure_is_from": "the Materials Project"}], "energy_above_that_mixture_meV_per_atom": -5}, "structure": {"cell": {"a": 3.984, "c": 12.865}, "sites": [["Pa", "4e", 0, 0, 0.34], ["N", "4d", 0, 0.5, 0.25], ["Po", "2a", 0, 0, 0]], "relaxed_in": "r²SCAN", "before_relaxation": {"source": "a calculated one, made by putting other elements into a structure from the Materials Project or the Crystallography Open Database, with its cell estimated from like compounds, by learned potentials and a fit to DFT's volumes", "space_group": "I4/mmm", "cell": {"a": 3.966, "c": 12.88}, "sites": [["Pa", "4e", 0, 0, 0.3433], ["N", "4d", 0, 0.5, 0.25], ["Po", "2a", 0, 0, 0]]}}, "notes_on_the_results": {"notes": ["Through its 4 N, Pa shares edges with 4 Pa, and corners with 4 Pa (Pa–N–Pa 120°). That count leaves out Po.", "The formation energy is relative to tetragonal Pa, N₂ molecules and simple cubic Po.", "The relaxed crystal is itself among the listed phases, one built by analogy with a form of U₂N₂Te.", "The moments on protactinium are the spins alone, without the orbital moment, which opposes the spin and is usually as large or larger. The real moments on protactinium, and their order, may be quite different, and in many such metals they vanish.", "Polonium and protactinium have no stable isotopes, so this crystal is radioactive.", "The magnetic order is undecided, since the lowest states are too close to rank with confidence.", "Spin–orbit coupling's change in the states at the Fermi level is so large that it may come from a sharp peak in the density of states, and is then unreliable."]}, "run_times": {"relaxation_and_ground_state": ["r²SCAN single point, 17 runs: from 12 s (5 atoms, 400 k-points, light settings) to 77 s (10 atoms, 196 k-points, spin-polarised, light settings) on 4 vCPUs (Intel Xeon), summing to 12 min.", "r²SCAN single point, 4 runs (spin-polarised): from 14 s (10 atoms, 486 k-points) to 41 s (20 atoms, 128 k-points, light settings) on 16 vCPUs, summing to 97 s.", "r²SCAN relaxation (5 atoms, 400 k-points, spin-polarised, 9 steps): 2.9 min on 4 vCPUs (Intel Xeon).", "r²SCAN relaxation (10 atoms, 486 k-points, spin-polarised, 5 steps): 35 s on 16 vCPUs (AMD EPYC).", "r²SCAN single point with band energies (5 atoms, 972 k-points, bands at 210 k-points, spin-polarised): 38 s on 16 vCPUs (Intel Xeon).", "r²SCAN single point with band energies, 2 runs (5 atoms, 972 k-points, spin-polarised): 35 s (bands at 6 k-points) and 37 s (bands at 12 k-points) on 4 vCPUs (AMD EPYC).", "r²SCAN single point with density of states (5 atoms, 243 k-points, 1,944-point k-mesh for the density of states, spin-polarised): 20 s on 4 vCPUs (AMD EPYC).", "r²SCAN+SOC single point with density of states (5 atoms, 243 k-points, 1,944-point k-mesh for the density of states): 65 s on 16 vCPUs (Intel Xeon).", "Together these used 2.1 vCPU-hours."]}}